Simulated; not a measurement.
{"formula": "LiPuI4", "space_group": "P2/m", "property": "band gap", "method": {"name": "HSE06, without phonons or spin–orbit coupling", "program": "dft", "known_error": "We have no test on such magnets, and in our tests on four magnetic dioxides of actinides HSE06 missed the measured gap by 0.3 eV on average."}, "notes": ["Whether the gap is direct is judged in the zone of the magnetic cell, which is twice as large as the crystal's primitive cell and folds its bands.", "Spin–orbit coupling, which is left out, splits a partly filled f shell, and may change this gap markedly.", "The remaining notes are on the crystal's structure and ground state.", "A partly filled 5f shell has several states in r²SCAN, and a calculation can end in one that is up to 0.1 eV per atom above the lowest, with another gap and another ranking of the magnetic orders.", "r²SCAN puts the filled 5f levels of plutonium too high and the empty ones too low, so the real gap may be much wider than r²SCAN's, as it was by 1.5 to 2 eV in our tests of three dioxides.", "r²SCAN+rVV10 can choose the wrong magnetic order, or give one to a crystal that really has none."], "caution": "The crystal's structure or ground state is in some doubt; see the notes after the results.", "structure": {"cell": {"a": 6.9, "b": 4.446, "c": 7.437, "beta": 91.21}, "sites": [["Li", "1a", 0, 0, 0], ["Pu", "1f", 0, 0.5, 0.5], ["I", "2m", 0.2609, 0, 0.673], ["I", "2n", 0.2432, 0.5, 0.1628]], "relaxed_in": "r²SCAN+rVV10", "starting_structure": "a calculated one from the Alexandria database"}, "values": {"band_gap_eV": 2.72, "gap_type": "indirect", "least_direct_gap_eV": 2.77, "band_gap_with_spin_orbit_eV": null}, "ground_state": {"method": "r²SCAN+rVV10", "program": "dft", "energy_above_hull_meV_per_atom": 20, "band_gap_eV": 1.0, "band_gap_with_spin_orbit_eV": 0.8, "magnetic_order": "antiferromagnetic"}, "notes_on_the_results": {"notes": ["HSE06 with spin–orbit coupling isn't set up here for magnets. The change that the coupling makes in r²SCAN+rVV10 would leave a gap of 2.52 eV, but what it does to this partly filled shell there needn't hold in HSE06.", "The remaining notes are on the crystal's structure and ground state.", "The ground state's moments on plutonium are the spins alone, without the orbital moments that spin–orbit coupling brings. The real moments on plutonium, and their order, may be quite different, or they may vanish."]}, "run_times": {"this_property": ["HSE06 single point with band energies, 2 runs (12 atoms, 18 k-points, bands at 6 k-points, spin-polarised): 11 to 15 min each on 16 vCPUs (Intel Xeon).", "PBEsol+U single point, 2 runs (12 atoms, 9 k-points, spin-polarised): 13 to 33 s each on 4 vCPUs (Intel Xeon).", "PBEsol+U search for the lowest filling of the orbitals (12 atoms, 9 k-points, spin-polarised, light settings): 3.6 min on 4 vCPUs (Intel Xeon).", "Together these used 7.3 vCPU-hours."]}}